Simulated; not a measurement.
{"formula": "AgCu3Se2", "space_group": "C2/m", "property": "Bader charges", "method": {"name": "r²SCAN, with Bader's analysis of the density", "program": "our DFT code", "known_error": "In our tests on over 100 crystals, our DFT code's and VASP's mean charges of an element differed by 0.01 e in the median, and by about 0.3 e at most, in perchlorates, where our DFT code's match a calculation with all the electrons."}, "notes": ["Sites are numbered by element in the order of the structure's list, and are given only where an element's atoms differ by 0.05 e or more.", "A Bader charge is not an oxidation state: in a salt it's usually smaller, and in an alloy it also counts how the atoms share the space.", "Our own script averages the atoms' charges, and gives any maximum of the density on a bond between two like atoms of a non-metal or metalloid to those atoms.", "Electrons between the atoms, as in an electride, count as an atom's unless the density has a maximum there.", "The remaining notes are on the crystal's structure and ground state.", "r²SCAN puts Cu's and Ag's filled d levels too high, so such a compound's gap is typically 0.6 to 1.1 eV too narrow, and can close."], "values": {"mean_charges_e": {"Ag": 0.35, "Cu": 0.29, "Se": -0.61}, "charges_of_unlike_sites_e": {"Cu1": 0.28, "Cu2": 0.24, "Cu3": 0.35, "Se1": -0.57, "Se2": -0.64}, "mean_basin_volumes_Å3": {"Ag": 19.0, "Cu": 12.4, "Se": 23.7}}, "structure": {"cell": {"a": 14.723, "b": 4.075, "c": 8.131, "beta": 121.8}, "sites": [["Ag", "4i", 0.1175, 0, 0.1361], ["Cu", "4i", 0.0916, 0, 0.7785], ["Cu", "4i", 0.3119, 0, 0.0215], ["Cu", "4i", 0.3962, 0, 0.4024], ["Se", "4i", 0.2196, 0, 0.682], ["Se", "4i", 0.4897, 0, 0.7568]], "relaxed_in": "r²SCAN", "starting_structure": "a calculated one from the Alexandria database"}, "ground_state": {"method": "r²SCAN", "program": "our DFT code", "energy_above_hull_meV_per_atom": 64, "magnetic_order": "none"}, "run_times": {"this_property": ["Our DFT code, r²SCAN single point with Bader charges (12 atoms, 432 k-points): 24 s on 16 vCPUs (AMD EPYC)."]}}